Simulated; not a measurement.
{"formula": "CsCaAsS4", "space_group": "P2_1/m", "property": "spin–orbit splittings at the band edges", "method": {"name": "r²SCAN with spin–orbit coupling", "program": "dft", "known_error": "In our tests on 11 semiconductors with no atom heavier than tellurium, r²SCAN's split-off energies were typically 5% under the measured ones (in Carrier and Wei, arXiv:cond-mat/0403409), while its gaps are usually too narrow, and its spin splittings have had only one test against measurement (Sakano et al., arXiv:1205.3005)."}, "notes": ["The bands, and so the gap, were made self-consistent with spin–orbit coupling, with no atom moved.", "The crystal has an inversion, which with time reversal keeps every level twofold, so no band's spins are split.", "Coordinates of k are in the reciprocal axes of the conventional cell.", "The remaining notes are on the crystal's structure and ground state.", "The gap in r²SCAN+rVV10 is typically 20 to 30% too narrow, by our tests."], "values": {"r²SCAN_gap_without_the_coupling_eV": 2.37, "r²SCAN_gap_with_the_coupling_eV": 2.37, "valence_top_at": "Γ", "conduction_bottom_at": "zone-boundary point k = (0.5, 0, 0)", "valence_spin_splitting_meV": 0, "valence_spin_splitting_coefficient_α_eV_Å": 0, "conduction_spin_splitting_meV": 0, "conduction_spin_splitting_coefficient_α_eV_Å": 0}, "structure": {"cell": {"a": 6.524, "b": 6.801, "c": 9.292, "beta": 108.73}, "sites": [["Cs", "2e", 0.232, 0.25, 0.4354], ["Ca", "2e", 0.2672, 0.25, 0.9523], ["As", "2e", 0.7059, 0.25, 0.8298], ["S", "2e", 0.8992, 0.25, 0.6797], ["S", "2e", 0.9107, 0.25, 0.0641], ["S", "4f", 0.5093, 0.4979, 0.2075]], "relaxed_in": "r²SCAN+rVV10", "starting_structure": "a calculated one from the Alexandria database"}, "ground_state": {"method": "r²SCAN+rVV10", "program": "dft", "energy_above_hull_meV_per_atom": 0, "magnetic_order": "none"}, "notes_on_the_results": {"notes": ["Without the coupling, neither edge is a threefold level that lies clear of the other bands, so no split-off energy is given."]}, "run_times": {"this_property": ["r²SCAN single point, 2 runs (14 atoms): 19 s (24 k-points) and 30 s (96 k-points) on 4 vCPUs (Intel Xeon).", "r²SCAN single point with band energies, 2 runs (14 atoms, 24 k-points): 6 s (bands at 43 k-points) and 10 s (bands at 85 k-points) on 16 vCPUs (AMD EPYC).", "r²SCAN single point with band energies (14 atoms, 24 k-points, bands at 10 k-points): 24 s on 4 vCPUs (Intel Xeon).", "r²SCAN+SOC single point with band energies (14 atoms, 24 k-points, with a search for the band edges over many further k-points): 11 s on 16 vCPUs (AMD EPYC).", "Together these used 12 vCPU-minutes."]}}